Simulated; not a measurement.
{"formula": "Na4GeO4", "space_group": "P-1", "property": "large polarons", "method": {"name": "r²SCAN, by Fröhlich's model and Feynman's solution of it, from the band masses, the Born charges and the vibrations at Γ", "program": "dft", "known_error": "In our tests on six simple semiconductors and halides, the electrons' coupling lay within 20% of the value that follows from measurements in five (listed by Devreese, arXiv:cond-mat/0004497) and was half of it in CuCl (whose measured phonon we took from memory), and holes, edges of d or f bands and compounds of Pb, Bi or Po weren't tested."}, "notes": ["Masses are in electron masses, at the polar phonons' energy from each band edge, and α is the Fröhlich coupling. The model leaves out short-range forces, which can trap a carrier whatever its α.", "Here k is in the reciprocal vectors of the cell that is given.", "The remaining notes are on the crystal's structure and ground state.", "The gap in r²SCAN is typically 20 to 30% too narrow, by our tests."], "structure": {"cell": {"a": 5.664, "b": 5.673, "c": 8.563, "alpha": 81.3, "beta": 71.41, "gamma": 68.08}, "sites": [["Na", "2i", 0.0197, 0.2661, 0.4353], ["Na", "2i", 0.1065, 0.7288, 0.1792], ["Na", "2i", 0.2593, 0.2432, 0.013], ["Na", "2i", 0.4483, 0.2399, 0.6038], ["Ge", "2i", 0.343, 0.721, 0.755], ["O", "2i", 0.1401, 0.5305, 0.8047], ["O", "2i", 0.2042, 0.9741, 0.6239], ["O", "2i", 0.3373, 0.4702, 0.3613], ["O", "2i", 0.3518, 0.846, 0.9273]], "relaxed_in": "r²SCAN", "starting_structure": "a calculated one from the Materials Project"}, "values": {"electron_frohlich_coupling": 2.51, "electron_polaron_binding_meV": 137, "electron_polaron_mass_m_e": 0.72, "hole_frohlich_coupling": null, "hole_polaron_binding_meV": null, "hole_polaron_mass_m_e": null, "mean_longitudinal_polar_phonon_meV": 53}, "ground_state": {"method": "r²SCAN", "program": "dft", "energy_above_hull_meV_per_atom": 0, "magnetic_order": "none"}, "notes_on_the_results": {"notes": ["ε∞ is 2.56 and ε₀ is 6.30, and 1/ε∞ − 1/ε₀, as a mean over directions, is 0.231. The longitudinal polar modes that screen most lie between 27 and 95 meV. One mean stands for them only roughly.", "Electrons, at Γ: the conductivity mass is 0.43, and α uses ⟨√m⟩² = 0.43. Summed over the polar modes, α is 2.51, and with a mean phonon of 53 meV the length √(ħ/2mω) is 13.0 Å. The polaron is bound by 137 meV, and its mass is 0.72.", "Holes, at a point near k = (0.52, 0.4, −0.18): the conductivity mass is 14, and α uses ⟨√m⟩² = 13. Summed over the polar modes, α is 13.99, and with a mean phonon of 52 meV the length √(ħ/2mω) is 2.3 Å. The polaron is bound by 1240 meV, and its mass is 9700. With the band's anisotropy, the coupling adds to the polaron's mass, to first order, as α = 16.30 would in a round band. By direction and band, the masses run from about 4.4 to 31 or more, so one mass stands for them only roughly. The polaron's binding and mass are unsure, since so strongly coupled a carrier may well trap itself and hop, which a large polaron's model doesn't describe. Many carriers would lie further from the edge than the band was followed, so the conductivity mass and the polaron's mass are rough. None of these numbers for the holes counts as a value, since in r²SCAN another valley at a point near k = (0.18, 0.54, 0.44), or a flat stretch of the band, lies within 0.05 eV of their edge, and the model leaves that out.", "Each band within 0.12 eV of an edge is calculated out to 0.4 Å⁻¹ from it, and interpolated smoothly between the calculated directions. The conductivity mass is from the carriers' mean squared speed in those bands, by Boltzmann's weights. Their kT is set to two fifths of the phonons' energy, so that a parabolic band's current would be carried at that energy.", "For the coupling and the range of masses, a band is taken as a parabola in each direction, which understates α and the polaron's mass where it flattens further out. Where it doesn't reach the phonons' energy, the parabola is fitted where it comes nearest to that, and is rough. In the coupling, a split-off band counts by its Boltzmann factor at 300 K, or is left out if it's over 0.04 eV away and flat in some direction. A polaron's mass is the conductivity mass times the factor that Feynman's whole solution gives for the ellipsoid that best fits its band."]}, "run_times": {"this_property": ["r²SCAN DFPT Γ-point phonons, permittivity and Born charges with their ground state (18 atoms, 48 k-points, further k-points of its own for the field's response): 52 s on 16 vCPUs (AMD EPYC).", "r²SCAN single point with band energies, 4 runs (18 atoms, 48 k-points): from 5 s to 19 s (both of those: bands at 30 k-points) on 16 vCPUs, summing to 48 s.", "r²SCAN single point with band energies (18 atoms, 48 k-points, bands at 1 k-point): 10 s on 4 vCPUs (Intel Xeon).", "Together these used 27 vCPU-minutes."]}}